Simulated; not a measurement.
{"material": "Cr(110) on YF₃(010) (β-YF₃ structure)", "family": "metal films on oxides and halides", "design": {"metal": "Cr(110)", "substrate": "YF3(010)"}, "interface": "Cr(110) on YF₃(010) (β-YF₃ structure)", "metal_structure": "bcc", "model": "A clean film on a clean face, at 0 K. It is strained to a common cell with at least six of its atoms to a layer, and never to a smaller one or a multiple of that, even where the two lattices match, so it usually meets the face at many different sites. The work of adhesion is the work to part them, or twice the metal's surface energy if that is less. The contact angle follows from it by the Young–Dupré equation.", "method": "r²SCAN+rVV10 with PAW at 450 eV, in our DFT code. The learned potential PET-MAD searched for the face's reconstruction and the film's placing, and DFT relaxed the lowest that it found, with the ceramic's lower half held and the film's outer layers rigid. There is no dipole correction. Each material's crystal and surface energy, and an insulator's band edges, were calculated once beforehand, and aren't among this design's timed runs.", "check_against_measurements": {"summary": "The work of adhesion was compared with published wetting, mostly read at second hand (Harding 1970, Ogino 1973, Li 1992, Gladkikh 2015, and others). Nearly all is of liquid drops, whose works were divided by 0.78, the median ratio of the liquids' measured tensions to the calculated surface energies. On 46 pairs, changes were 0.73 J/m² off, against 0.84 for predicting none, but changes of substrate alone were no better than predicting none, and Fe, Co and Ni on silica came out about 1 J/m² too low. So the least change is supported only for a change of metal. A single contact angle, fitted to all pairs, does better, at 0.60. Pairs that reacted in the laboratory were left out, though some are allowed here, such as Ti on MgO. The angle was not scored, and the height and the barrier are unchecked. Three pairs that were found later, on Y₂O₃ and BaTiO₃, were missed by 0.4 to 0.6 J/m², and leave those figures nearly as they are. Only 16 of the listed crystals were compared, so the rest are unchecked, as are films of Sb, Bi and compounds.", "properties": {"work of adhesion": {"bar": "missed, with an error in a change of 0.73 J/m² where at most 0.45 was allowed, and 73% of signs right where 80% were needed", "least_change_taken_as_resolved": "0.8 J/m²"}}, "failed": {"a work of adhesion's change between two substrates": "an error in a change of 0.68 J/m², against a bar of 0.45 and 0.60 for predicting no change"}}, "warnings": ["This method makes chromium far too magnetic, with 2.4 to 2.8 μB inside test films and a lattice constant of 2.945 Å in our DFT code, and 2.7 μB and 2.950 Å for the crystal in VASP, against a measured 0.62 μB and 2.884 Å (as quoted by Harris-Lee et al. 2021, arXiv:2103.02532). Held nonmagnetic, in cells of other strains, its surface energy was a quarter higher, and its work to part about 0.1 J/m² higher on three oxides and 1.0 higher on one nitride. So its values needn't be real chromium's.", "The pair was screened for reactions by a potential with no spin, which can miss this metal's."], "work_of_adhesion_J_per_m2": 0.68, "work_to_part_J_per_m2": 0.68, "work_to_part_before_sides_relax_J_per_m2": 0.9, "work_to_part_by_PET_MAD_J_per_m2": 0.86, "given_back_as_sides_relax_J_per_m2": {"film": 0.06, "ceramic": 0.15}, "contact_angle_degrees": 141, "metal_surface_energy_J_per_m2": 3.13, "ceramic_surface_energy_mean_of_both_faces_J_per_m2": 0.81, "first_layer_above_highest_ceramic_atom_angstrom": 1.84, "first_layer_to_nearest_ceramic_atom": {"Cr–F": {"least_angstrom": 2.16, "mean_angstrom": 2.35, "film_atoms": 18, "film_atoms_near_the_least": 16, "near_means_within_angstrom": 0.35}, "Cr–Y": {"least_angstrom": 3.26, "mean_angstrom": 3.55, "film_atoms": 18, "film_atoms_near_the_least": 12, "near_means_within_angstrom": 0.35}}, "in_the_top_angstrom_of_a_cell_of_the_bare_face": "2 F", "area_angstrom2": 110.7, "film_principal_strains": [0.0187, -0.016], "angle_as_laid_between_film_shortest_in_plane_bond_and_face_shortest_repeat_degrees": 16.3, "k_mesh": [3, 2, 1], "electron_barrier_with_HSE06_edges_eV": 3.16, "ceramic_HSE06_gap_on_its_mesh_eV": 10.32, "barrier_range_over_the_middle_atoms_eV": 0.17, "barrier_definition": "The bulk's HSE06 conduction edge, lined up on the electrostatic potential at the slab's middle atoms, less the slab's r²SCAN+rVV10 Fermi level. The range is the span of those atoms' line-ups. That span is between single sites of a thin, relaxed slab, and isn't the mean's error. In 173 test designs the innermost atoms alone moved the mean by at most about 0.25 eV.", "bulk_HSE06_and_r2SCAN_edges_seconds_on_16_CPUs": 31, "crystals": ["YF₃ is indexed in Pnma, with a = 6.364 Å, b = 6.838 Å, c = 4.347 Å, as DFT relaxed it. It started from the Crystallography Open Database's entry 4124705, which PET-MAD relaxed first."], "structure_relaxed_by_PET_MAD": {"cell_angstrom": [[8.694, 0.0, 0.0], [0.0, 12.729, 0.0], [0.0, 0.0, 31.616]], "elements": ["F", "F", "F", "F", "F", "F", "F", "F", "Y", "Y", "Y", "Y", "Y", "Y", "Y", "Y", "F", "F", "F", "F", "F", "F", "F", "F", "F", "F", "F", "F", "F", "F", "F", "F", "F", "F", "F", "F", "F", "F", "F", "F", "Y", "Y", "Y", "Y", "Y", "Y", "Y", "Y", "F", "F", "F", "F", "F", "F", "F", "F", "F", "F", "F", "F", "F", "F", "F", "F", "F", "F", "F", "F", "F", "F", "F", "F", "Y", "Y", "Y", "Y", "Y", "Y", "Y", "Y", "F", "F", "F", "F", "F", "F", "F", "F", "F", "F", "F", "F", "F", "F", "F", "F", "F", "F", "F", "F", "F", "F", "F", "F", "Y", "Y", "Y", "Y", "Y", "Y", "Y", "Y", "F", "F", "F", "F", "F", "F", "F", "F", "F", "F", "F", "F", "F", "F", "F", "F", "Cr", "Cr", "Cr", "Cr", "Cr", "Cr", "Cr", "Cr", "Cr", "Cr", "Cr", "Cr", "Cr", "Cr", "Cr", "Cr", "Cr", "Cr", "Cr", "Cr", "Cr", "Cr", "Cr", "Cr", "Cr", "Cr", "Cr", "Cr", "Cr", "Cr", "Cr", "Cr", "Cr", "Cr", "Cr", "Cr", "Cr", "Cr", "Cr", "Cr", "Cr", "Cr", "Cr", "Cr", "Cr", "Cr", "Cr", "Cr", "Cr", "Cr", "Cr", "Cr", "Cr", "Cr", "Cr", "Cr", "Cr", "Cr", "Cr", "Cr", "Cr", "Cr", "Cr", "Cr", "Cr", "Cr", "Cr", "Cr", "Cr", "Cr", "Cr", "Cr"], "positions_angstrom": [[3.74, 1.011, 5.5], [3.74, 7.376, 5.5], [8.087, 1.011, 5.5], [8.087, 7.376, 5.5], [2.777, 4.194, 5.5], [2.777, 10.558, 5.5], [7.124, 4.194, 5.5], [7.124, 10.558, 5.5], [3.997, 5.563, 6.757], [3.997, 11.927, 6.757], [8.344, 5.563, 6.757], [8.344, 11.927, 6.757], [2.52, 2.38, 6.757], [2.52, 8.745, 6.757], [6.867, 2.38, 6.757], [6.867, 8.745, 6.757], [0.452, 3.318, 6.714], [0.452, 9.683, 6.714], [4.799, 3.318, 6.714], [4.799, 9.683, 6.714], [1.718, 0.136, 6.714], [1.718, 6.5, 6.714], [6.065, 0.136, 6.714], [6.065, 6.5, 6.714], [2.73, 4.236, 8.074], [2.73, 10.6, 8.074], [7.076, 4.236, 8.074], [7.076, 10.6, 8.074], [3.788, 1.054, 8.074], [3.788, 7.418, 8.074], [8.135, 1.054, 8.074], [8.135, 7.418, 8.074], [1.644, 2.139, 8.891], [1.644, 8.503, 8.891], [5.991, 2.139, 8.891], [5.991, 8.503, 8.891], [0.527, 5.321, 8.892], [0.527, 11.685, 8.892], [4.874, 5.321, 8.892], [4.874, 11.685, 8.892], [0.281, 0.831, 10.19], [0.281, 7.196, 10.19], [4.628, 0.831, 10.19], [4.628, 7.196, 10.19], [1.89, 4.013, 10.19], [1.89, 10.378, 10.19], [6.237, 4.013, 10.19], [6.237, 10.378, 10.19], [3.969, 3.042, 10.198], [3.969, 9.407, 10.198], [8.316, 3.042, 10.198], [8.316, 9.407, 10.198], [2.55, 6.225, 10.198], [2.55, 12.589, 10.198], [6.897, 6.225, 10.198], [6.897, 12.589, 10.198], [0.514, 5.308, 11.468], [0.514, 11.672, 11.468], [4.861, 5.308, 11.468], [4.861, 11.672, 11.468], [1.66, 2.126, 11.468], [1.66, 8.49, 11.468], [6.007, 2.126, 11.468], [6.007, 8.49, 11.468], [3.843, 1.047, 12.391], [3.845, 7.409, 12.395], [8.192, 1.044, 12.395], [8.189, 7.412, 12.391], [2.677, 4.225, 12.392], [2.677, 10.587, 12.388], [7.024, 4.222, 12.388], [7.024, 10.589, 12.392], [4.093, 5.502, 13.618], [4.09, 11.868, 13.609], [8.437, 5.504, 13.609], [8.44, 11.866, 13.618], [2.42, 2.32, 13.619], [2.425, 8.682, 13.616], [6.772, 2.317, 13.616], [6.767, 8.684, 13.619], [0.364, 3.293, 13.679], [0.367, 9.658, 13.68], [4.714, 3.293, 13.68], [4.711, 9.658, 13.679], [1.802, 0.11, 13.672], [1.803, 6.476, 13.672], [6.15, 0.112, 13.672], [6.149, 6.475, 13.672], [2.683, 4.22, 14.948], [2.678, 10.588, 14.942], [7.025, 4.224, 14.942], [7.03, 10.585, 14.948], [3.821, 1.03, 14.951], [3.825, 7.39, 14.964], [8.171, 1.025, 14.964], [8.168, 7.394, 14.951], [1.662, 2.105, 15.851], [1.66, 8.469, 15.847], [6.007, 2.104, 15.847], [6.009, 8.47, 15.851], [0.499, 5.299, 15.833], [0.498, 11.656, 15.863], [4.845, 5.292, 15.863], [4.846, 11.663, 15.833], [0.246, 0.823, 17.091], [0.23, 7.189, 17.063], [4.577, 0.825, 17.063], [4.593, 7.187, 17.091], [1.928, 4.024, 17.059], [1.942, 10.371, 17.053], [6.289, 4.006, 17.053], [6.274, 10.389, 17.059], [3.955, 3.034, 17.104], [3.965, 9.4, 17.084], [8.312, 3.036, 17.084], [8.302, 9.399, 17.104], [2.519, 6.253, 17.152], [2.516, 12.622, 17.165], [6.863, 6.257, 17.165], [6.866, 12.617, 17.152], [0.468, 5.243, 18.354], [0.547, 11.571, 18.416], [4.893, 5.206, 18.416], [4.815, 11.607, 18.354], [1.58, 2.196, 18.411], [1.54, 8.544, 18.409], [5.887, 2.179, 18.409], [5.927, 8.561, 18.411], [8.904, 8.891, 20.189], [4.988, 7.759, 20.251], [10.025, 6.045, 20.207], [7.914, 11.801, 20.172], [3.96, 10.522, 20.178], [7.143, 14.738, 20.164], [11.86, 13.298, 20.367], [6.102, 17.619, 20.241], [11.026, 16.0, 20.229], [11.49, 8.373, 20.164], [7.513, 6.933, 20.367], [3.567, 5.437, 20.172], [10.449, 11.254, 20.241], [6.679, 9.636, 20.229], [9.335, 14.124, 20.251], [5.678, 12.41, 20.207], [8.306, 16.887, 20.178], [4.557, 15.255, 20.189], [10.876, 9.746, 22.073], [7.023, 8.321, 22.116], [11.849, 6.911, 22.071], [9.889, 12.569, 22.086], [6.039, 11.164, 22.073], [8.958, 15.416, 22.078], [5.128, 13.984, 22.056], [8.006, 5.494, 22.098], [4.124, 16.822, 22.071], [9.474, 7.62, 22.056], [5.542, 6.205, 22.086], [10.386, 17.528, 22.073], [8.471, 10.458, 22.071], [4.611, 9.052, 22.078], [7.502, 13.276, 22.071], [3.659, 11.858, 22.098], [6.529, 16.11, 22.073], [11.37, 14.685, 22.116], [8.953, 9.028, 24.033], [5.089, 7.614, 24.033], [9.918, 6.2, 24.033], [7.987, 11.857, 24.033], [4.123, 10.443, 24.033], [7.021, 14.686, 24.033], [11.85, 13.271, 24.033], [6.055, 17.514, 24.033], [10.884, 16.1, 24.033], [11.368, 8.321, 24.033], [7.504, 6.907, 24.033], [3.64, 5.493, 24.033], [10.402, 11.15, 24.033], [6.538, 9.736, 24.033], [9.436, 13.978, 24.033], [5.572, 12.564, 24.033], [8.47, 16.807, 24.033], [4.606, 15.393, 24.033], [10.884, 9.736, 26.116], [7.021, 8.321, 26.116], [11.85, 6.907, 26.116], [9.918, 12.564, 26.116], [6.055, 11.15, 26.116], [8.953, 15.393, 26.116], [5.089, 13.978, 26.116], [7.987, 5.493, 26.116], [4.123, 16.807, 26.116], [9.436, 7.614, 26.116], [5.572, 6.2, 26.116], [10.402, 17.514, 26.116], [8.47, 10.443, 26.116], [4.606, 9.028, 26.116], [7.504, 13.271, 26.116], [3.64, 11.857, 26.116], [6.538, 16.1, 26.116], [11.368, 14.686, 26.116]]}, "structure_relaxed_by_DFT": {"cell_angstrom": [[8.694, 0.0, 0.0], [0.0, 12.729, 0.0], [0.0, 0.0, 31.616]], "elements": ["F", "F", "F", "F", "F", "F", "F", "F", "Y", "Y", "Y", "Y", "Y", "Y", "Y", "Y", "F", "F", "F", "F", "F", "F", "F", "F", "F", "F", "F", "F", "F", "F", "F", "F", "F", "F", "F", "F", "F", "F", "F", "F", "Y", "Y", "Y", "Y", "Y", "Y", "Y", "Y", "F", "F", "F", "F", "F", "F", "F", "F", "F", "F", "F", "F", "F", "F", "F", "F", "F", "F", "F", "F", "F", "F", "F", "F", "Y", "Y", "Y", "Y", "Y", "Y", "Y", "Y", "F", "F", "F", "F", "F", "F", "F", "F", "F", "F", "F", "F", "F", "F", "F", "F", "F", "F", "F", "F", "F", "F", "F", "F", "Y", "Y", "Y", "Y", "Y", "Y", "Y", "Y", "F", "F", "F", "F", "F", "F", "F", "F", "F", "F", "F", "F", "F", "F", "F", "F", "Cr", "Cr", "Cr", "Cr", "Cr", "Cr", "Cr", "Cr", "Cr", "Cr", "Cr", "Cr", "Cr", "Cr", "Cr", "Cr", "Cr", "Cr", "Cr", "Cr", "Cr", "Cr", "Cr", "Cr", "Cr", "Cr", "Cr", "Cr", "Cr", "Cr", "Cr", "Cr", "Cr", "Cr", "Cr", "Cr", "Cr", "Cr", "Cr", "Cr", "Cr", "Cr", "Cr", "Cr", "Cr", "Cr", "Cr", "Cr", "Cr", "Cr", "Cr", "Cr", "Cr", "Cr", "Cr", "Cr", "Cr", "Cr", "Cr", "Cr", "Cr", "Cr", "Cr", "Cr", "Cr", "Cr", "Cr", "Cr", "Cr", "Cr", "Cr", "Cr"], "positions_angstrom": [[3.74, 1.011, 5.5], [3.74, 7.376, 5.5], [8.087, 1.011, 5.5], [8.087, 7.376, 5.5], [2.777, 4.194, 5.5], [2.777, 10.558, 5.5], [7.124, 4.194, 5.5], [7.124, 10.558, 5.5], [3.997, 5.563, 6.757], [3.997, 11.927, 6.757], [8.344, 5.563, 6.757], [8.344, 11.927, 6.757], [2.52, 2.38, 6.757], [2.52, 8.745, 6.757], [6.867, 2.38, 6.757], [6.867, 8.745, 6.757], [0.452, 3.318, 6.714], [0.452, 9.683, 6.714], [4.799, 3.318, 6.714], [4.799, 9.683, 6.714], [1.718, 0.136, 6.714], [1.718, 6.5, 6.714], [6.065, 0.136, 6.714], [6.065, 6.5, 6.714], [2.73, 4.236, 8.074], [2.73, 10.6, 8.074], [7.076, 4.236, 8.074], [7.076, 10.6, 8.074], [3.788, 1.054, 8.074], [3.788, 7.418, 8.074], [8.135, 1.054, 8.074], [8.135, 7.418, 8.074], [1.644, 2.139, 8.891], [1.644, 8.503, 8.891], [5.991, 2.139, 8.891], [5.991, 8.503, 8.891], [0.527, 5.321, 8.892], [0.527, 11.685, 8.892], [4.874, 5.321, 8.892], [4.874, 11.685, 8.892], [0.281, 0.831, 10.19], [0.281, 7.196, 10.19], [4.628, 0.831, 10.19], [4.628, 7.196, 10.19], [1.89, 4.013, 10.19], [1.89, 10.378, 10.19], [6.237, 4.013, 10.19], [6.237, 10.378, 10.19], [3.969, 3.042, 10.198], [3.969, 9.407, 10.198], [8.316, 3.042, 10.198], [8.316, 9.407, 10.198], [2.55, 6.225, 10.198], [2.55, 12.589, 10.198], [6.897, 6.225, 10.198], [6.897, 12.589, 10.198], [0.514, 5.308, 11.468], [0.514, 11.672, 11.468], [4.861, 5.308, 11.468], [4.861, 11.672, 11.468], [1.66, 2.126, 11.468], [1.66, 8.49, 11.468], [6.007, 2.126, 11.468], [6.007, 8.49, 11.468], [3.832, 1.062, 12.332], [3.835, 7.425, 12.334], [8.182, 1.061, 12.334], [8.179, 7.426, 12.332], [2.686, 4.241, 12.33], [2.687, 10.604, 12.33], [7.034, 4.24, 12.33], [7.033, 10.605, 12.33], [4.076, 5.539, 13.608], [4.075, 11.906, 13.603], [8.422, 5.541, 13.603], [8.422, 11.904, 13.608], [2.441, 2.353, 13.612], [2.444, 8.714, 13.61], [6.791, 2.35, 13.61], [6.788, 8.718, 13.612], [0.369, 3.326, 13.618], [0.37, 9.691, 13.617], [4.716, 3.326, 13.617], [4.716, 9.69, 13.618], [1.796, 0.145, 13.612], [1.799, 6.51, 13.606], [6.146, 0.146, 13.606], [6.142, 6.509, 13.612], [2.667, 4.261, 14.867], [2.667, 10.623, 14.866], [7.014, 4.259, 14.866], [7.014, 10.625, 14.867], [3.826, 1.063, 14.887], [3.837, 7.425, 14.894], [8.183, 1.061, 14.894], [8.173, 7.427, 14.887], [1.665, 2.136, 15.777], [1.655, 8.489, 15.765], [6.002, 2.124, 15.765], [6.012, 8.5, 15.777], [0.489, 5.322, 15.762], [0.482, 11.672, 15.778], [4.829, 5.308, 15.778], [4.836, 11.686, 15.762], [0.268, 0.84, 17.051], [0.223, 7.203, 17.052], [4.57, 0.838, 17.052], [4.615, 7.205, 17.051], [1.936, 4.05, 16.997], [1.938, 10.385, 16.985], [6.285, 4.021, 16.985], [6.283, 10.414, 16.997], [3.948, 3.04, 16.966], [3.951, 9.403, 16.955], [8.298, 3.039, 16.955], [8.295, 9.405, 16.966], [2.534, 6.272, 17.017], [2.498, 12.635, 16.991], [6.844, 6.27, 16.991], [6.881, 12.637, 17.017], [0.492, 5.234, 18.289], [0.539, 11.552, 18.342], [4.886, 5.188, 18.342], [4.839, 11.598, 18.289], [1.565, 2.275, 18.375], [1.547, 8.584, 18.33], [5.894, 2.22, 18.33], [5.912, 8.64, 18.375], [8.942, 8.908, 20.208], [5.064, 7.638, 20.25], [9.942, 6.104, 20.215], [7.954, 11.779, 20.13], [4.034, 10.456, 20.178], [7.067, 14.665, 20.123], [11.85, 13.246, 20.321], [6.057, 17.572, 20.238], [10.941, 16.03, 20.243], [11.414, 8.3, 20.123], [7.503, 6.882, 20.321], [3.607, 5.415, 20.13], [10.404, 11.208, 20.238], [6.594, 9.666, 20.243], [9.411, 14.002, 20.25], [5.595, 12.469, 20.215], [8.381, 16.82, 20.178], [4.595, 15.272, 20.208], [10.882, 9.71, 22.278], [7.028, 8.292, 22.324], [11.849, 6.874, 22.266], [9.896, 12.542, 22.311], [6.062, 11.113, 22.282], [8.938, 15.366, 22.286], [5.116, 13.944, 22.303], [7.981, 5.453, 22.315], [4.124, 16.774, 22.286], [9.463, 7.58, 22.303], [5.549, 6.177, 22.311], [10.409, 17.478, 22.282], [8.47, 10.409, 22.286], [4.592, 9.002, 22.286], [7.502, 13.238, 22.266], [3.634, 11.818, 22.315], [6.536, 16.074, 22.278], [11.374, 14.657, 22.324], [8.953, 8.998, 24.388], [5.089, 7.584, 24.388], [9.919, 6.169, 24.388], [7.987, 11.827, 24.388], [4.123, 10.412, 24.388], [7.021, 14.655, 24.388], [11.851, 13.241, 24.388], [6.055, 17.484, 24.388], [10.885, 16.07, 24.388], [11.368, 8.291, 24.388], [7.504, 6.876, 24.388], [3.64, 5.462, 24.388], [10.402, 11.119, 24.388], [6.538, 9.705, 24.388], [9.436, 13.948, 24.388], [5.572, 12.534, 24.388], [8.47, 16.777, 24.388], [4.606, 15.362, 24.388], [10.885, 9.705, 26.471], [7.021, 8.291, 26.471], [11.851, 6.876, 26.471], [9.919, 12.534, 26.471], [6.055, 11.119, 26.471], [8.953, 15.362, 26.471], [5.089, 13.948, 26.471], [7.987, 5.462, 26.471], [4.123, 16.777, 26.471], [9.436, 7.584, 26.471], [5.572, 6.169, 26.471], [10.402, 17.484, 26.471], [8.47, 10.412, 26.471], [4.606, 8.998, 26.471], [7.504, 13.241, 26.471], [3.64, 11.826, 26.471], [6.538, 16.069, 26.471], [11.368, 14.655, 26.471]]}, "run_times": ["search of a film's placings with PET-MAD (200 atoms): 173 s on 16 vCPUs (AMD EPYC).", "r²SCAN+rVV10 relaxation of a slab in our DFT code (200 atoms): 993 s on 60 vCPUs (AMD EPYC).", "r²SCAN+rVV10 relaxation of a slab in our DFT code, 5 runs (72 to 128 atoms): 56 to 374 s each on 16 vCPUs (AMD EPYC, Intel Xeon).", "r²SCAN+rVV10 levels of a slab in our DFT code (200 atoms): 233 s on 60 vCPUs (Intel Xeon)."]}